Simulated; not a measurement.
{"material": "amorphous SiO₂/largely crystalline HfO₂ with an oxide layer of 50% Dy and 50% Ge", "family": "dipole layers between amorphous silica and largely crystalline hafnia", "design": {"dopant": "Ge", "codopant": "Dy", "share": 50}, "added_cations_1e14_per_cm2": {"Dy": 3.63, "Ge": 3.63}, "method": "Learned potentials made this structure. NEP89 quenched the two films, and PET-MAD relaxed them, and then, with every mass set to 25 u, melted the middle of the stack at 5000 K, held it at 3200 K for 4.5 ps, cooled it to 1400 K in 9 ps and then to 100 K, and relaxed it. r²SCAN in our DFT code at 500 eV (PAW, Γ point, dipole correction) then relaxed it for up to 12 steps, towards 0.12 eV/Å. Atoms tagged 0 stayed where the potentials put them, and those tagged 2 moved as one body. The undoped stacks' and crystalline oxides' values were calculated beforehand in our DFT code, with the same PAW files. A threshold shift is the vacuum step of a blank, which is the same stack with a layer of HfO₂, less this stack's. The learned potential is poor for open 4f shells, so it melted Y in place of Dy, and only the DFT relaxation tells the two apart. There Dy is trivalent, with its 4f electrons held in the core, so their levels are left out of the gap.", "check_against_measurements": "This method missed its check: for six elements, differences between mean shifts were 0.32 V off, where 0.25 was allowed and predicting no change gives 0.44. That supports a large change's direction, and not its size. The other quantities are unchecked. Measured with Dy alone, in other stacks: about −0.25 V from a 1 nm cap, of which an unknown share reached the interface (Van Elshocht et al., Journal of Vacuum Science and Technology B 27, 209, 2009). No measured shift was compared for Ge.", "limits": "There is no silicon channel, gate metal or fixed charge, and the layer was put at the interface by hand. The potentials have no explicit long-range electrostatics. PET-MAD's energies favour large dipoles more than r²SCAN's do, so it probably exaggerates differences between layers. The slab's free faces can set its gap. The melt's height is fixed by an assumed volume for each oxide, which the added thickness mostly repeats.", "note": "This is one small glass. Its step scatters from glass to glass by 0.6 to 1.2 V, depending on the layer, so only the mean of many is a prediction. A state's shares are as our DFT code divides it among the atoms, and another division would give other shares.", "caution": "Some of these results are doubtful; see the notes after them.", "zero_of_the_shifts": "The blank only adds HfO₂ to HfO₂, which should shift nothing, yet its vacuum step lies 0.26 ± 0.05 V from that of the stack with no layer, for an unknown cause. So the zero of these shifts is unsure by about that much, and those from the blank were mostly more negative than the measured ones. This layer's mean shift is negative from the blank and positive from the stack with no layer, so the calculation doesn't show which way it moves a threshold.", "threshold_shift_of_all_cells_V": {"mean": -0.188, "standard_error": 0.068, "cells": 127, "mean_from_the_stack_with_no_layer": 0.074}, "r2SCAN": {"vacuum_step_hafnia_less_silica_eV": -1.076, "slab_gap_eV": 3.835, "highest_filled_state_shares": {"Si": 0.0, "O": 0.95, "Hf": 0.04, "Dy": 0.0, "Ge": 0.0}, "lowest_empty_state_shares": {"Si": 0.04, "O": 0.58, "Hf": 0.1, "Dy": 0.05, "Ge": 0.23}, "threshold_shift_V": -1.006, "largest_force_left_eV_per_angstrom": 0.067, "dopants": {"Dy": {"effective_coordination_number": 5.25, "oxygen_bond_angstrom": 2.275, "share_of_its_oxygens_on_Si": 0.29, "share_of_its_oxygens_on_Hf": 0.65}, "Ge": {"effective_coordination_number": 4.21, "oxygen_bond_angstrom": 1.776, "share_of_its_oxygens_on_Si": 0.47, "share_of_its_oxygens_on_Hf": 0.4}}, "Si_O_Si_bridges": 41, "oxygens_on_one_Si": 14, "O_O_bonds": 0}, "structure_from_the_learned_potentials": {"cell_angstrom": [10.5, 10.5, 29.0], "elements": "Si Si Si O O Si O Si O O O O O Si O Si O Si O O O Si O O Si O O O O O Si Si Si O Si Si O Si O O O O Si O Si O O O O O Si Si O O O Si Si O O O Si O O Si O O O O O O O O Hf O O O Hf O O O O O O O O O O O Hf Hf O O O O Hf O Hf Hf Hf Hf Hf O O O O Hf O Hf O Hf Hf O O O O Hf O O Hf O Hf Hf Hf O O Hf Hf O Hf Hf O O O O Hf O O O O O O O O O O Dy O O O O Ge Dy Ge O O Dy O O Ge O O O Dy Ge O O", "tags": "1000001001111010101000100000111111001100000110100011111111101111011010001222122122122221111112211121212112121222112111222112211122122121112212211111111111111111111111", "positions_angstrom": [[4.208, 5.238, 11.57], [4.351, 6.326, 8.734], [2.448, 8.462, 7.886], [2.838, 4.144, 6.046], [7.627, 9.33, 5.188], [5.653, 1.527, 7.635], [5.241, 0.649, 8.876], [7.677, 0.293, 5.882], [6.146, 0.677, 6.316], [10.334, 4.705, 12.766], [7.958, 6.898, 12.672], [3.838, 6.171, 10.264], [4.292, 9.993, 10.887], [7.079, 5.138, 5.988], [8.64, 10.252, 11.627], [1.261, 4.443, 6.295], [2.045, 4.025, 10.125], [0.442, 7.311, 6.236], [4.769, 0.193, 13.429], [1.574, 8.473, 6.502], [0.241, 3.421, 5.494], [9.214, 2.897, 5.811], [7.96, 4.536, 11.582], [8.537, 1.519, 5.152], [8.112, 7.9, 5.818], [5.745, 7.101, 8.576], [7.882, 7.853, 7.439], [10.353, 6.924, 7.687], [10.02, 3.724, 10.21], [0.609, 0.074, 10.953], [0.131, 7.518, 9.189], [9.647, 10.187, 10.366], [7.293, 5.968, 11.46], [0.355, 6.134, 9.999], [7.291, 6.694, 8.428], [4.309, 4.074, 6.724], [6.42, 1.105, 11.635], [7.929, 1.094, 12.241], [3.362, 9.729, 8.234], [4.557, 2.524, 7.036], [8.149, 4.062, 5.426], [8.451, 0.153, 7.3], [8.473, 1.536, 8.168], [9.605, 8.669, 9.767], [3.851, 0.182, 9.483], [7.405, 5.312, 7.58], [1.493, 8.373, 9.177], [3.285, 7.091, 7.8], [7.002, 2.208, 8.238], [9.685, 7.836, 5.384], [5.422, 10.343, 11.998], [9.42, 3.87, 11.731], [7.749, 6.557, 9.986], [4.204, 3.587, 11.245], [8.956, 2.327, 12.126], [8.843, 4.012, 15.85], [3.312, 0.162, 14.159], [9.165, 0.968, 9.504], [2.288, 10.206, 13.004], [4.376, 4.826, 8.159], [2.822, 2.826, 10.835], [5.744, 5.77, 11.828], [1.904, 2.35, 12.147], [0.686, 4.597, 9.5], [0.984, 4.418, 7.915], [2.985, 1.51, 9.872], [9.128, 8.792, 13.861], [9.368, 2.627, 7.408], [10.37, 4.397, 15.444], [7.318, 6.586, 5.254], [1.026, 5.926, 5.658], [5.529, 4.662, 5.798], [0.663, 9.844, 19.686], [3.858, 6.368, 22.026], [6.345, 1.122, 23.785], [3.858, 9.868, 22.028], [6.259, 2.746, 19.669], [6.387, 6.369, 21.828], [1.14, 6.364, 21.849], [5.188, 4.559, 20.178], [6.344, 4.62, 23.782], [3.545, 1.115, 23.846], [5.159, 0.992, 20.15], [8.785, 8.116, 23.848], [1.099, 4.615, 23.805], [6.345, 8.125, 23.778], [9.114, 2.862, 22.034], [1.436, 6.728, 15.147], [3.775, 9.732, 19.635], [2.442, 7.824, 16.531], [7.827, 7.662, 19.275], [8.354, 4.678, 17.277], [5.373, 8.357, 20.138], [6.387, 9.876, 21.824], [2.396, 6.366, 23.429], [5.553, 0.855, 16.139], [1.304, 6.414, 19.73], [5.166, 9.233, 16.24], [10.232, 1.113, 22.329], [7.207, 9.647, 19.632], [7.638, 9.867, 23.413], [2.38, 8.389, 19.962], [1.141, 9.867, 21.848], [7.776, 4.433, 19.69], [10.384, 4.703, 20.294], [2.396, 2.864, 23.428], [10.229, 6.154, 18.353], [10.229, 4.613, 22.331], [7.763, 0.634, 13.809], [7.637, 6.366, 23.416], [2.396, 9.866, 23.429], [9.114, 9.864, 22.032], [10.407, 7.988, 20.24], [2.291, 0.618, 19.539], [6.389, 2.865, 21.826], [1.359, 2.704, 19.597], [2.782, 2.666, 18.031], [7.514, 1.32, 18.945], [7.637, 2.863, 23.415], [3.545, 8.116, 23.845], [4.976, 4.618, 22.309], [3.989, 2.293, 16.536], [6.623, 6.136, 19.757], [1.142, 2.86, 21.846], [3.86, 2.867, 22.03], [9.435, 7.978, 17.896], [7.422, 1.063, 16.952], [2.315, 4.593, 19.803], [4.975, 8.12, 22.307], [4.977, 1.118, 22.309], [6.588, 9.597, 17.732], [1.1, 8.117, 23.806], [8.783, 4.613, 23.846], [8.656, 7.278, 16.225], [10.23, 8.116, 22.331], [3.782, 9.405, 17.709], [10.473, 1.172, 20.272], [7.933, 4.955, 14.831], [1.101, 1.117, 23.806], [8.787, 1.112, 23.847], [3.013, 1.565, 14.901], [9.115, 6.365, 22.036], [3.544, 4.617, 23.844], [5.776, 5.992, 18.027], [2.487, 6.503, 18.0], [6.68, 6.271, 16.09], [3.244, 5.396, 12.834], [10.402, 3.147, 18.304], [6.324, 8.993, 12.138], [0.071, 0.872, 13.902], [1.089, 0.807, 12.452], [2.075, 4.673, 14.459], [9.234, 10.454, 14.542], [8.329, 2.486, 15.93], [3.329, 9.468, 15.24], [3.846, 4.809, 18.256], [3.685, 4.144, 15.917], [6.503, 8.311, 14.848], [9.403, 4.526, 18.766], [4.454, 7.342, 16.178], [0.82, 8.748, 17.635], [8.885, 10.335, 16.22], [9.732, 6.309, 14.342], [7.421, 8.453, 13.37], [9.126, 9.767, 18.934], [5.514, 2.975, 17.839]]}, "structure_after_r2SCAN": {"cell_angstrom": [10.5, 10.5, 29.0], "elements": "Si Si Si O O Si O Si O O O O O Si O Si O Si O O O Si O O Si O O O O O Si Si Si O Si Si O Si O O O O Si O Si O O O O O Si Si O O O Si Si O O O Si O O Si O O O O O O O O Hf O O O Hf O O O O O O O O O O O Hf Hf O O O O Hf O Hf Hf Hf Hf Hf O O O O Hf O Hf O Hf Hf O O O O Hf O O Hf O Hf Hf Hf O O Hf Hf O Hf Hf O O O O Hf O O O O O O O O O O Dy O O O O Ge Dy Ge O O Dy O O Ge O O O Dy Ge O O", "tags": "1000001001111010101000100000111111001100000110100011111111101111011010001222122122122221111112211121212112121222112111222112211122122121112212211111111111111111111111", "positions_angstrom": [[4.234, 5.14, 11.517], [4.351, 6.326, 8.734], [2.448, 8.462, 7.886], [2.838, 4.144, 6.046], [7.627, 9.33, 5.188], [5.653, 1.527, 7.635], [5.264, 0.639, 8.877], [7.677, 0.293, 5.882], [6.146, 0.677, 6.316], [10.247, 4.491, 12.522], [8.101, 6.606, 12.592], [3.81, 6.117, 10.255], [4.374, 9.75, 10.789], [7.079, 5.138, 5.988], [8.667, 10.099, 11.547], [1.261, 4.443, 6.295], [1.923, 3.833, 10.2], [0.442, 7.311, 6.236], [4.777, -0.291, 13.355], [1.574, 8.473, 6.502], [0.241, 3.421, 5.494], [9.214, 2.897, 5.811], [7.816, 4.305, 11.375], [8.537, 1.519, 5.152], [8.112, 7.9, 5.818], [5.745, 7.101, 8.576], [7.882, 7.853, 7.439], [10.353, 6.924, 7.687], [9.892, 3.601, 10.033], [0.647, 0.06, 10.904], [0.166, 7.448, 9.197], [9.692, 10.139, 10.315], [7.311, 5.807, 11.378], [0.358, 6.044, 9.983], [7.291, 6.694, 8.428], [4.309, 4.074, 6.724], [6.393, 0.847, 11.665], [7.914, 0.871, 12.23], [3.362, 9.729, 8.234], [4.557, 2.524, 7.036], [8.149, 4.062, 5.426], [8.451, 0.153, 7.3], [8.473, 1.536, 8.168], [9.65, 8.619, 9.725], [3.906, 0.098, 9.493], [7.405, 5.312, 7.58], [1.53, 8.304, 9.194], [3.285, 7.091, 7.8], [7.002, 2.208, 8.238], [9.685, 7.836, 5.384], [5.491, 10.002, 11.938], [9.284, 3.663, 11.561], [7.78, 6.5, 9.958], [4.246, 3.513, 11.098], [8.855, 2.156, 12.068], [9.116, 3.527, 15.631], [3.344, -0.397, 14.106], [9.187, 0.927, 9.477], [2.243, 9.829, 12.956], [4.376, 4.826, 8.159], [2.852, 2.713, 10.858], [5.756, 5.705, 11.76], [2.108, 2.158, 12.26], [0.637, 4.491, 9.496], [0.984, 4.418, 7.915], [3.014, 1.378, 9.937], [9.337, 8.563, 13.686], [9.368, 2.627, 7.408], [10.638, 3.87, 15.157], [7.318, 6.586, 5.254], [1.026, 5.926, 5.658], [5.529, 4.662, 5.798], [1.072, 9.172, 19.536], [4.322, 5.654, 21.878], [6.809, 0.407, 23.637], [4.322, 9.153, 21.88], [6.697, 2.082, 19.548], [6.851, 5.654, 21.681], [1.604, 5.65, 21.702], [5.613, 3.865, 20.01], [6.808, 3.905, 23.635], [4.01, 0.4, 23.698], [5.655, 0.254, 20.002], [9.249, 7.402, 23.701], [1.564, 3.9, 23.658], [6.809, 7.41, 23.631], [9.578, 2.147, 21.886], [1.67, 6.183, 15.092], [4.179, 9.029, 19.504], [2.766, 7.22, 16.433], [8.153, 7.012, 19.023], [8.774, 4.152, 17.108], [5.784, 7.634, 19.992], [6.851, 9.161, 21.677], [2.861, 5.651, 23.281], [5.739, 0.284, 15.878], [1.738, 5.74, 19.589], [5.406, 8.728, 16.08], [10.696, 0.398, 22.181], [7.566, 9.053, 19.436], [8.102, 9.152, 23.265], [2.803, 7.674, 19.828], [1.606, 9.152, 21.7], [8.184, 3.784, 19.509], [10.824, 3.931, 20.127], [2.86, 2.149, 23.281], [10.645, 5.489, 18.236], [10.693, 3.898, 22.183], [7.827, 0.295, 13.761], [8.102, 5.651, 23.268], [2.86, 9.151, 23.282], [9.578, 9.15, 21.884], [10.816, 7.3, 20.088], [2.722, -0.081, 19.422], [6.853, 2.15, 21.678], [1.723, 2.07, 19.464], [3.204, 2.028, 17.963], [7.966, 0.724, 18.788], [8.101, 2.148, 23.267], [4.009, 7.401, 23.697], [5.44, 3.903, 22.162], [4.258, 1.692, 16.374], [6.992, 5.495, 19.581], [1.606, 2.145, 21.699], [4.324, 2.152, 21.882], [9.822, 7.309, 17.804], [7.551, 0.672, 16.809], [2.75, 3.944, 19.684], [5.439, 7.405, 22.159], [5.441, 0.403, 22.161], [6.806, 9.122, 17.596], [1.565, 7.402, 23.658], [9.248, 3.898, 23.699], [9.008, 6.804, 16.084], [10.694, 7.401, 22.183], [4.054, 8.748, 17.571], [10.894, 0.502, 20.115], [8.2, 4.532, 14.684], [1.565, 0.403, 23.658], [9.251, 0.398, 23.7], [3.066, 0.969, 14.923], [9.579, 5.65, 21.889], [4.008, 3.902, 23.696], [6.132, 5.325, 17.855], [2.881, 5.83, 17.847], [6.992, 5.853, 15.949], [3.314, 5.158, 12.818], [10.82, 2.497, 18.093], [6.461, 8.699, 12.048], [0.118, 0.744, 13.814], [1.208, 0.62, 12.446], [2.324, 4.159, 14.44], [9.369, 10.198, 14.45], [8.518, 2.033, 15.711], [3.464, 8.856, 15.11], [4.239, 4.155, 18.113], [3.994, 3.556, 15.806], [6.792, 7.913, 14.745], [9.81, 3.863, 18.582], [4.793, 6.79, 15.998], [1.194, 8.14, 17.541], [9.054, 9.968, 16.112], [9.996, 5.919, 14.193], [7.634, 8.191, 13.245], [9.492, 9.089, 18.825], [5.986, 2.199, 17.647]]}, "notes_on_the_results": {"known_limit": "Where our DFT code holds a lanthanide's 4f shell in the core, it uses pslibrary's PAW files with an added f projector. That projector was set by agreement with VASP, so a repeat in VASP isn't wholly independent. "}, "run_times": ["melt and quench of 2 cells with the learned potential PET-MAD, 64 runs (166 atoms): 1,964 to 5,375 s each on 4 vCPUs (AMD EPYC, Intel Xeon).", "r²SCAN relaxation in our DFT code, 128 runs (166 atoms): 105 to 1,311 s each on 16 vCPUs (AMD EPYC, Intel Xeon).", "HSE06 single point in our DFT code, 4 runs (166 atoms): 472 to 553 s each on 16 vCPUs (AMD EPYC)."]}